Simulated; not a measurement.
{"formula": "BaZrO3", "space_group": "Pm-3m", "property": "the band gap in LAK, TASK, mTASK or HLE17, semilocal stand-ins for a hybrid", "method": {"name": "a meta-GGA made for gaps, starting from the crystal as relaxed in r²SCAN", "program": "VASP 6.6.1", "settings": {"functional": "HLE17"}, "run_in": "HLE17", "in_general": "Each meta-GGA is self-consistent on the ground state's structure and magnetic order, without spin–orbit coupling. In our tests against measured gaps, mean errors for s–p semiconductors and wide-gap insulators were: TASK +0.1 and −0.5 eV, mTASK +0.4 and +0.5, LAK −0.2 and −2.4, HLE17 −0.3 and −1.7, and r²SCAN −0.6 and −2.5. All were low for oxides with empty d shells, and TASK averaged −0.7 in oxides and fluorides. VASP gives the levels, and our own scripts find the band edges. Any check in GPAW calls Libxc through a wrapper of our own for LAK and HLE17, and makes some of its PAW files afresh.", "caveats": ["HLE17's authors scaled its exchange and correlation empirically, partly to match semiconductors' measured band gaps, and this crystal may have been among those used."]}, "structure": {"cell": {"a": 4.205}, "sites": [["Ba", "1a", 0, 0, 0], ["Zr", "1b", 0.5, 0.5, 0.5], ["O", "3c", 0, 0.5, 0.5]], "relaxed_in": "r²SCAN", "starting_structure": "a measured one from the Crystallography Open Database"}, "values": {"band_gap_in_HLE17_in_eV": 3.62, "excess_of_the_least_direct_gap_over_the_band_gap_in_HLE17_in_eV": 0.32}, "notes_on_the_results": {"notes": ["Band gap in HLE17, by VASP, on the structure that r²SCAN gave: 3.62 eV, indirect, from R to Γ. The least direct gap is 3.94 eV, at Γ.", "Band gap in r²SCAN itself, by our DFT code in the ground state: 3.73 eV, indirect, from R to Γ."]}, "run_times": {"this_calculation": ["VASP, HLE17 ground state and band-edge search (5 atoms, 128 k-points): 52 s on 16 vCPUs (AMD EPYC)."]}}